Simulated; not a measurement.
{"formula": "CsNa2WBr8", "space_group": "P-1", "property": "refractive index and optical absorption", "method": {"name": "r²SCAN+U+rVV10 by independent particles, moved to HSE06's gap, without excitons, local fields, phonons or spin–orbit coupling", "program": "dft", "known_error": "We have no test on magnets, and in our tests on 54 other crystals with direct gaps over 1.2 eV, it missed the refractive index measured below the gap by 3% on average."}, "notes": ["In a magnet one shift for all transitions is crude, and those within an ion's own shell, which colour many such crystals, are missing. If p, d or f levels of W form a band edge, spin–orbit coupling mixes them, which can brighten a weak or forbidden transition, though not one that parity forbids, and can shrink the spread between polarisations.", "Spin–orbit coupling, which is left out, may change the gap and this spectrum.", "The onsets share the error of HSE06's gap. In our one test on a magnet of a 4d or 5d metal HSE06's gap was about 2 eV wider than the measured one, and in 44 magnetic insulators of 3d metals it missed by 0.7 eV on average.", "The remaining notes are on the crystal's structure and ground state.", "The magnetic orders were compared without spin–orbit coupling, which is strong on W, and can change which is lowest.", "r²SCAN+U+rVV10 can choose the wrong magnetic order, or give one to a crystal that really has none."], "caution": "Some of these results are doubtful; see the notes after them.", "structure": {"cell": {"a": 6.095, "b": 7.909, "c": 9.854, "alpha": 63.36, "beta": 82.42, "gamma": 94.82}, "sites": [["Cs", "1a", 0, 0, 0], ["Na", "2i", 0.3754, 0.4279, 0.2054], ["W", "1g", 0, 0.5, 0.5], ["Br", "2i", 0.1273, 0.5162, 0.7321], ["Br", "2i", 0.1716, 0.2016, 0.5473], ["Br", "2i", 0.3463, 0.7077, 0.3329], ["Br", "2i", 0.5157, 0.2141, 0.0661]], "relaxed_in": "r²SCAN+U+rVV10 (U = 3 eV on W)", "starting_structure": "a calculated one from the Alexandria database"}, "values": {"refractive_index_at_long_wavelengths": 2.11, "electronic_permittivity": 4.43, "refractive_index_at_589_nm": 1.87, "refractive_index_at_589_nm_by_polarisation": {"at 42° from c": 1.4, "at 10° from b": 1.9, "at 16° from a": 2.27}, "birefringence_at_long_wavelengths": 0.397, "birefringence_at_589_nm": 0.875, "abbe_number": null, "onset_of_direct_absorption_at_1_per_μm_eV": 1.36, "onset_above_band_gap_eV": 0.2, "onset_of_direct_absorption_at_10_per_μm_eV": 1.64, "direct_absorption_at_589_nm_per_μm": 10, "efficiency_of_an_ideal_solar_cell_0.5_μm_thick_by_direct_absorption_percent": 27.5}, "ground_state": {"method": "r²SCAN+U+rVV10", "program": "dft", "energy_above_hull_meV_per_atom": 111, "magnetic_order": "ferromagnetic", "kind_of_order_is_decided_in_this_method": false}, "notes_on_the_results": {"notes": ["Every transition is moved up by 0.53 eV, which makes the least direct gap 1.29 eV, as in HSE06. The band gap in HSE06 is 1.17 eV, and without phonons nothing is absorbed between the two.", "The transition across r²SCAN+U+rVV10's least direct gap, at Γ, is weak: its Kane energy 2|p|²/m is 0.09 eV, as a mean over polarisations. The first transition at that point whose mean Kane energy is 1 eV or more lies 2.93 eV higher.", "Some polarisation reaches 1 per μm at 1.30 eV, and at 1.50 eV all of them do, a spread of 0.20 eV. The first polarisation lies at 49° from b and the last at 30° from c, 72° apart.", "Up to 8 eV, the mean ε₂, smoothed by 0.1 eV, has 5 peaks, of which the lowest in energy and the most prominent are 3.7 at 1.7 eV, 1.6 at 4.7 eV, 2.1 at 6.0 eV and 3.8 at 7.3 eV.", "Light of 589 nm lies above the direct gap, so the index there is the real part of a complex one, which we haven't tested and which can change fast with the wavelength. The mean index rises by 0.1410 from 656 to 486 nm, for an Abbe number of 6.2, which doesn't count, since the crystal absorbs at or near those wavelengths.", "Sunlight (AM1.5G) offers 41.7 mA/cm² above the band gap of 1.17 eV, of which a film 500 nm thick on a mirror, with no reflection at its front, absorbs 34.4 by direct transitions. With only the radiative loss of a perfect absorber with that gap, a film's efficiency would be 27.5%.", "The remaining notes are on the crystal's structure and ground state.", "The crystal's relaxation moved far from the starting structure.", "The magnetic order is undecided, since the lowest states are too close to rank with confidence.", "The gap in r²SCAN+U+rVV10 may be too narrow, but a U on Mo or W can also open a gap in a crystal that is really a metal."]}, "run_times": {"this_property": ["HSE06 single point with band energies, 2 runs (12 atoms, 24 k-points, bands at 8 k-points, spin-polarised): 64 to 91 s each on 16 vCPUs (Intel Xeon).", "PBEsol+U single point, 2 runs (12 atoms, 8 k-points, spin-polarised): 10 to 11 s each on 4 vCPUs (Intel Xeon).", "PBEsol+U search for the lowest filling of the orbitals (12 atoms, 8 k-points, spin-polarised, light settings): 1.8 min on 4 vCPUs (Intel Xeon).", "r²SCAN+U+rVV10 single point with independent-particle optics (12 atoms, 112 k-points, 125 bands, k·p interpolation between the k-points, spin-polarised): 70 s on 16 vCPUs (Intel Xeon).", "r²SCAN+U+rVV10 single point with independent-particle optics (12 atoms, 112 k-points, 1 k-point for the optics, 26 empty bands, spin-polarised): 2.6 min on 16 vCPUs (Intel Xeon).", "Together these used 1.8 vCPU-hours."]}}